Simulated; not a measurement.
{"formula": "RhSnS", "space_group": "P2_1/c", "property": "point defect", "of": {"defect": "As on S's site"}, "method": {"name": "r²SCAN supercell at one k-point, searched from several starting structures in PBEsol, corrected for its size, and set against HSE06's band edges", "program": "VASP 6.6.1, with our DFT code for the band edges and the permittivity, and pydefect 0.10.1 for the correction", "known_error": "Twenty-four acceptors' levels were 0.26 eV from measured ones on average, and mostly too deep; formation energies were 0.5 eV off for Schottky and Frenkel pairs, nearly all in halides, and a like calculation of neutral oxygen vacancies was 0.8 eV off."}, "notes": ["Charges from +1 to −1 were calculated, in a supercell of 72 atoms whose images lie 11.7 Å apart. There, at one mean-value k-point, away from Γ, VASP relaxed eight defect structures with PBEsol, and then, with r²SCAN, the best at each charge that the defect held. A relaxation stops, often at its first step in the second functional, once it is predicted to gain under 4 meV more in the first or 8 meV in the second, and that gain is counted. One that runs out of steps may have up to 50 meV left. The size correction (after Kumagai and Oba) uses a static permittivity of 30 to 41 by axis.", "This method can miss carriers that trap themselves on low-spin Co in its oxides, so it may miss one on Rh here, and a shallow level may in truth be deep.", "Only the nearest neighbours are listed, so longer bonds may be left out."], "caution": "The crystal's structure or ground state is in some doubt; see the notes after the results.", "values": {"host_band_gap_eV": 0.55, "stable_charges": [0, -1], "transition_levels": [{"charges": "0/-1", "above_valence_band_eV": 0.01, "below_conduction_band_eV": 0.55, "kind": "shallow acceptor"}], "formation_energy_with_fermi_level_at_valence_band_top_eV": {"0": 1.12, "-1": 1.12}, "formation_energy_with_fermi_level_in_mid_gap_eV": 0.85, "growth_for_these_energies": {"favours_the_defect": "most", "chemical_potentials_from_elements_at_0_K_eV": {"As": -1.01, "S": -0.85}, "in_equilibrium_with": ["solid RhSn (structure by analogy)", "solid Rh₂Sn₃S₃ from Alexandria", "solid RhAsS (structure by analogy)"]}}, "structure": {"cell": {"a": 6.234, "b": 6.208, "c": 6.264, "beta": 111.93}, "sites": [["Rh", "4e", 0.2024, 0.0128, 0.1945], ["Sn", "4e", 0.3516, 0.6319, 0.1272], ["S", "4e", 0.1499, 0.1313, 0.8186]], "relaxed_in": "r²SCAN", "starting_structure": "a calculated one from the Alexandria database"}, "ground_state": {"method": "r²SCAN", "program": "our DFT code", "energy_above_hull_meV_per_atom": 0, "magnetic_order": "none"}, "notes_on_the_results": {"notes": ["Aligned by the mean electrostatic potential, HSE06's valence-band top lies 0.22 eV below r²SCAN's, and its conduction-band bottom 0.07 eV above r²SCAN's, whose gap is 0.26 eV with the supercell's settings. These values leave out spin–orbit coupling, which hardly changes the ground state's gap. Unless it is said below, a deep level stays put while those edges move, so its depth changes by that edge's shift.", "The level (0/−1) is shallow: no deeper state of its hole was found by a search that began in PBEsol, and a hydrogen-like model with a calculated band mass of 0.38 free-electron masses binds it by under 0.01 eV.", "At a charge of −1, it has 3 Rh at 2.44 Å and 1 Sn at 2.64 Å, where S had 3 Rh at 2.34 to 2.41 Å and 1 Sn at 2.61 Å.", "The remaining notes are on the crystal's structure and ground state.", "In r²SCAN, a gap as narrow as this crystal's is often half the real one, or less."]}, "run_times": {"this_property": ["Our DFT code, r²SCAN single point (12 atoms, 40 k-points): 14 s on 4 vCPUs (Intel Xeon Platinum 8175M).", "Our DFT code, HSE06 single point with band energies, 2 runs (12 atoms, 72 k-points): 3.5 min (bands at 5 k-points) and 3.7 min (bands at 7 k-points) on 16 vCPUs.", "Our DFT code, HSE06 single point (12 atoms, 72 k-points): 1.9 min on 16 vCPUs (AMD EPYC).", "Our DFT code, r²SCAN single point with band energies (12 atoms, 90 k-points, bands at 4 k-points): 6 s on 16 vCPUs (AMD EPYC).", "Our DFT code, r²SCAN DFPT Γ-point phonons, permittivity and Born charges with their ground state (12 atoms, 180 k-points, 8×8×8 k-mesh for the density and further k-points of its own for the field's response): 4.0 min on 16 vCPUs (AMD EPYC).", "pydefect, finite-size charge corrections, 7 runs: 2 to 3 s each on 4 vCPUs (AMD EPYC), summing to 15 s.", "Its runs, timed or not, include those on the perfect crystal, and any on an element, but not those behind its hull of competing phases."]}}